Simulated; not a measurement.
{"subject": "A step of wet etching: the Ge–O bond of Ge(OH)₂F–OGe(OH)₃, attacked in water by HF, with 3 further water molecules", "context": "The cluster is a free molecule that stands for one site of GeO₂, with no lattice to hold it. The etchant is met in dilute HF. Clusters and etchants are crossed systematically, so this needn't be a workable etch, and one step's rate isn't a film's etch rate.", "cluster_smiles": "[OH][Ge]([OH])([OH])[O:2][Ge:1]([OH])([OH])[F]", "etchant_smiles": "[FH:3]", "numbered_atoms": "1 is the centre, 2 leaves it, and 3 or an atom like it attacks. Protons on N, O, S and halogens are free to move, so the names are of the starting forms.", "total_charge": 0, "method": {"search": "A learned potential (OrbMol-v2), with a correction for the solvent that we fitted to DFT, searched at random for the complexes, intermediates and saddles, with protons passing directly or by way of the other molecules. It kept only paths on which the named etchant breaks the named bond, though a water may bind the centre too, and which leave the cluster's other bonds whole. So an attack by another of the molecules, on another bond or on a capping group may be faster. Most of that search ran on a quicker network that we taught to copy the potential, which then refined the lowest. All structures are closed shells, so no path by way of radicals, or of the solid's own electrons and holes, was searched.", "structures_and_vibrations": "B3LYP-D4 in PySCF, in a C-PCM continuum of water with SMD's radii (but at least 2 Å for metals), then converged the lowest candidates, followed each saddle downhill to both its ends by relaxations in short steps, and gave the vibrations, by differences of its forces. Its basis is def2-SVP on H to F, and def2-TZVP on heavier atoms without the main groups' f functions, with diffuse functions on N, chalcogens and halogens. Every structure, vibration and energy here is from DFT or beyond. ", "energies": "Final energies are single points by PySCF, in the def2-TZVPD basis with density fitting, in SMD's continuum of water at 25 °C, with SMD18's radii for Br and I and at least 2 Å for each metal. Elements past Kr have def2's scalar-relativistic core potentials, and there is no other relativity, no spin–orbit coupling and no counterpoise correction. The second continuum is C-PCM, with 1.2 times the van der Waals radii (1.32 Å for H, and at least 2.4 Å for metals) and no surface tensions. The values in a vacuum are on the same structures. There most ions with two or more negative charges don't bind their last electrons, which only the basis holds in. CCSD(T) is a composite estimate of its basis limit in a vacuum, with ωB97M-V's solvation energy added: Hartree–Fock in quadruple zeta, MP2's correlation extrapolated from triple and quadruple zeta (both by PySCF), and Psi4's DLPNO-CCSD(T) less its local MP2 in triple zeta, with its normal cut-offs, but for a tight one on pairs and looser ones on triples. The bases are jun-cc-pV(n+d)Z for H, B to F and Al to Cl, cc-pwCVnZ for the d block, and aug-cc-pwCVnZ less its highest diffuse shell for the heavier p block, with core potentials from Cu on. The d block's outer cores and the heavier p block's d shells are correlated, and other cores are frozen. On 14 small reactions of ours, the local approximation was 0.014 eV (0.6% of their mean size) from canonical CCSD(T) on average, and at most 0.04 eV (3%), and bound every complex a little too weakly.", "charges_and_bond_orders": "Charges, Wiberg's bond orders (both in intrinsic atomic orbitals) and frontier levels are ωB97M-V's in SMD. Atoms are numbered by their lines in that point's own structure, and angles are in degrees.", "free_energies": "A free energy adds to each method's energy the zero-point and thermal terms of a rigid rotor and harmonic oscillator, with Grimme's free-rotor entropy for soft modes, at 1 mol/L. Each state is the lowest arrangement that was found for it, with no symmetry number or entropy of conformers, so values are for one bond. Changes of conformer and of hydrogen bonds, the moves of protons away from an intermediate's centre or within the reactants' and products' complexes, and a metal's uptake of water are all taken to be fast.", "barriers_and_rates": "The barrier is the largest rise in free energy along the path, from the separate reactants, their complex, or any intermediate that is reached before that rise's top. B3LYP-D4, with estimated thermal terms, judges which minima off the path are so reached. But where such a minimum seemed deep enough to raise the barrier, and its way in lay within about 30 kJ/mol of that top, ωB97M-V at 25 °C settles it for all methods. Every method's barrier is along the path that is lowest by ωB97M-V, which needn't be its own lowest. Rates are Eyring's, with no tunnelling or recrossing. The continuum is that of pure water at 25 °C at every temperature, which is a rough stand-in for a hot or concentrated bath, and its own entropy is counted in the energy. Bringing molecules together costs a gas's entropy here, so a barrier from the separate reactants probably grows too fast with temperature, by roughly 15 kJ/mol in 100 K, and these rates give no reliable activation energy."}, "known_errors": "These calculations missed their check against measurements, in every method. On 31 measured rates of molecules in water, ωB97M-V's barriers are 13 kJ/mol (17%) off on average, which is over a hundredfold in rate. It orders 49 of 53 clearly different pairs of molecules' rates rightly, but its differences are about as far off as the measured ones are large. Against 19 etch rates of Si, Ge and their compounds, each taken as one site's barrier, it's 27 kJ/mol (30%) off, and orders only 16 of 21 clear pairs rightly, so it doesn't predict selectivities. Its 22 activation energies are 30 kJ/mol (51%) too low on average. No molecule tested an oxidation, fluoride's attack on Si, or any bond of Si or Ge but Si–O, and nothing tested HfO₂, ZrO₂, a low-k film or any III–V compound but AlN. In our own tests, three new searches in place of the one, with an earlier and less thorough way of following them up, moved 102 barriers by 4 kJ/mol (6%) on average, 13 of them by over 10, and by at most 26. Converging and vibrating the structures again in a triple-zeta basis on every atom moved 21 smaller cases' barriers by 1.2 kJ/mol (1.4%) on average, and by at most 4. The forces leave out the grid's response. Adding it, on a finer grid, moved 34 structures' free energies by 0.3 kJ/mol on average (0.4% of a typical barrier), and by at most 3.", "separate_reactants": {"about": "The zero of every level is the cluster alone at 1 mol/L, and the etchant together with its waters at 1 mol/L, each in the continuum.", "cluster": {"centre": "Ge6", "centre's_charge": 1.86, "centre's_neighbours": [{"atoms": "Ge6–O5", "group": "O(Ge), which leaves", "length_ang": 1.763, "bond_order": 0.77, "charge": -0.94, "hydrogen_bonds_accepted": 0}, {"atoms": "Ge6–O7", "group": "OH", "length_ang": 1.755, "bond_order": 0.82, "charge": -0.85, "hydrogen_bonds_accepted": 0, "angle_from_the_leaving_atom": 114}, {"atoms": "Ge6–O8", "group": "OH", "length_ang": 1.757, "bond_order": 0.82, "charge": -0.86, "hydrogen_bonds_accepted": 0, "angle_from_the_leaving_atom": 113}, {"atoms": "Ge6–F9", "group": "F", "length_ang": 1.762, "bond_order": 0.62, "charge": -0.57, "hydrogen_bonds_accepted": 0, "angle_from_the_leaving_atom": 105}], "highest_filled_eV": -11.719, "lowest_empty_eV": 0.201}, "etchant_with_its_waters": {"molecules": "HF + 3 H₂O", "highest_filled_eV": -11.694}}, "mechanism": "associative: the centre takes a new group, and the bond breaks afterwards", "lowest_path_found": [{"point": "the reactants' complex", "molecules": "Ge₂H₅O₆F + HF + 3 H₂O", "free_energy_at_25_C_kJ_per_mol": {"ωB97M-V": 13.6, "PBE0-D3(BJ)": 5.1, "r²SCAN-D4": 2.7, "LC-ωPBE-D3(BJ)": 13.5, "ωB97M-V in C-PCM": 21.4}, "energy_without_thermal_terms_by_ωB97M-V_kJ_per_mol": -54.9, "centre": "Ge6", "centre's_charge": 1.85, "centre's_neighbours": [{"atoms": "Ge6–O5", "group": "O(Ge), which leaves", "length_ang": 1.761, "bond_order": 0.76, "charge": -0.93, "hydrogen_bonds_accepted": 0}, {"atoms": "Ge6–O7", "group": "OH", "length_ang": 1.752, "bond_order": 0.83, "charge": -0.88, "hydrogen_bonds_accepted": 0, "angle_from_the_leaving_atom": 115}, {"atoms": "Ge6–O8", "group": "OH", "length_ang": 1.764, "bond_order": 0.79, "charge": -0.85, "hydrogen_bonds_accepted": 1, "angle_from_the_leaving_atom": 113}, {"atoms": "Ge6–F9", "group": "F", "length_ang": 1.754, "bond_order": 0.64, "charge": -0.57, "hydrogen_bonds_accepted": 0, "angle_from_the_leaving_atom": 103}]}, {"point": "saddle 1", "what": "Between the two ends of its descents, Ge6–F10 forms and H19 moves from F10 to O13.", "unstable_mode_per_cm": "88i", "that_mode_mostly_changes": ["Ge6–F10", "O13–H19"], "free_energy_at_25_C_kJ_per_mol": {"ωB97M-V": 18.1, "PBE0-D3(BJ)": 16.3, "r²SCAN-D4": 8.4, "LC-ωPBE-D3(BJ)": 21.1, "ωB97M-V in C-PCM": 17.7}, "energy_without_thermal_terms_by_ωB97M-V_kJ_per_mol": -48.1, "centre": "Ge6", "centre's_charge": 1.83, "centre's_neighbours": [{"atoms": "Ge6–O5", "group": "O(Ge), which leaves", "length_ang": 1.757, "bond_order": 0.77, "charge": -0.93, "hydrogen_bonds_accepted": 0}, {"atoms": "Ge6–O7", "group": "OH", "length_ang": 1.761, "bond_order": 0.81, "charge": -0.85, "hydrogen_bonds_accepted": 0, "angle_from_the_leaving_atom": 113}, {"atoms": "Ge6–O8", "group": "OH", "length_ang": 1.777, "bond_order": 0.75, "charge": -0.83, "hydrogen_bonds_accepted": 1, "angle_from_the_leaving_atom": 117}, {"atoms": "Ge6–F9", "group": "F", "length_ang": 1.769, "bond_order": 0.6, "charge": -0.59, "hydrogen_bonds_accepted": 0, "angle_from_the_leaving_atom": 103}, {"atoms": "Ge6–F10", "group": "FH", "length_ang": 2.491, "bond_order": 0.12, "charge": -0.58, "hydrogen_bonds_accepted": 0, "angle_from_the_leaving_atom": 84}], "other_changing_bonds": [{"atoms": "F10–H19", "length_ang": 1.1, "bond_order": 0.45}, {"atoms": "O13–H19", "length_ang": 1.256, "bond_order": 0.38}]}, {"point": "intermediate 1", "what": "an adduct", "molecules": "Ge₂H₅O₆F₂⁻ + H₃O⁺ + 2 H₂O", "free_energy_at_25_C_kJ_per_mol": {"ωB97M-V": -1.2, "PBE0-D3(BJ)": 0.4, "r²SCAN-D4": -12.8, "LC-ωPBE-D3(BJ)": 3.2, "ωB97M-V in C-PCM": 8.0}, "energy_without_thermal_terms_by_ωB97M-V_kJ_per_mol": -81.1, "centre": "Ge6", "centre's_charge": 1.8, "centre's_neighbours": [{"atoms": "Ge6–O5", "group": "O(Ge), which leaves", "length_ang": 1.794, "bond_order": 0.69, "charge": -0.94, "hydrogen_bonds_accepted": 0}, {"atoms": "Ge6–O7", "group": "OH", "length_ang": 1.79, "bond_order": 0.76, "charge": -0.87, "hydrogen_bonds_accepted": 0, "angle_from_the_leaving_atom": 119}, {"atoms": "Ge6–O8", "group": "OH", "length_ang": 1.809, "bond_order": 0.69, "charge": -0.84, "hydrogen_bonds_accepted": 1, "angle_from_the_leaving_atom": 118}, {"atoms": "Ge6–F9", "group": "F", "length_ang": 1.897, "bond_order": 0.44, "charge": -0.62, "hydrogen_bonds_accepted": 1, "angle_from_the_leaving_atom": 88}, {"atoms": "Ge6–F10", "group": "F", "length_ang": 1.83, "bond_order": 0.51, "charge": -0.64, "hydrogen_bonds_accepted": 0, "angle_from_the_leaving_atom": 94}]}, {"point": "saddle 2", "what": "Between the two ends of its descents, H19 moves from O11 to O8.", "unstable_mode_per_cm": "554i", "that_mode_mostly_changes": ["O8–H19", "O11–H19"], "free_energy_at_25_C_kJ_per_mol": {"ωB97M-V": -2.2, "PBE0-D3(BJ)": 0.7, "r²SCAN-D4": -16.7, "LC-ωPBE-D3(BJ)": 1.5, "ωB97M-V in C-PCM": 0.6}, "energy_without_thermal_terms_by_ωB97M-V_kJ_per_mol": -68.9, "note": "By ωB97M-V, with the thermal terms, it lies under a neighbouring minimum, and so is no barrier from that side.", "centre": "Ge6", "centre's_charge": 1.81, "centre's_neighbours": [{"atoms": "Ge6–O5", "group": "O(Ge), which leaves", "length_ang": 1.809, "bond_order": 0.67, "charge": -0.92, "hydrogen_bonds_accepted": 1}, {"atoms": "Ge6–O7", "group": "OH", "length_ang": 1.785, "bond_order": 0.78, "charge": -0.86, "hydrogen_bonds_accepted": 0, "angle_from_the_leaving_atom": 125}, {"atoms": "Ge6–O8", "group": "OH", "length_ang": 1.833, "bond_order": 0.62, "charge": -0.76, "hydrogen_bonds_accepted": 1, "angle_from_the_leaving_atom": 112}, {"atoms": "Ge6–F9", "group": "F", "length_ang": 1.872, "bond_order": 0.46, "charge": -0.62, "hydrogen_bonds_accepted": 0, "angle_from_the_leaving_atom": 90}, {"atoms": "Ge6–F10", "group": "F", "length_ang": 1.818, "bond_order": 0.53, "charge": -0.63, "hydrogen_bonds_accepted": 0, "angle_from_the_leaving_atom": 91}], "other_changing_bonds": [{"atoms": "O8–H19", "length_ang": 1.227, "bond_order": 0.4}, {"atoms": "O11–H19", "length_ang": 1.193, "bond_order": 0.43}]}, {"point": "intermediate 2", "what": "an adduct", "molecules": "Ge₂H₆O₆F₂ + 3 H₂O", "free_energy_at_25_C_kJ_per_mol": {"ωB97M-V": -1.5, "PBE0-D3(BJ)": 0.3, "r²SCAN-D4": -9.8, "LC-ωPBE-D3(BJ)": 2.6, "ωB97M-V in C-PCM": 2.1}, "energy_without_thermal_terms_by_ωB97M-V_kJ_per_mol": -74.8, "centre": "Ge6", "centre's_charge": 1.84, "centre's_neighbours": [{"atoms": "Ge6–O5", "group": "O(Ge), which leaves", "length_ang": 1.776, "bond_order": 0.72, "charge": -0.93, "hydrogen_bonds_accepted": 0}, {"atoms": "Ge6–O7", "group": "OH", "length_ang": 1.794, "bond_order": 0.73, "charge": -0.84, "hydrogen_bonds_accepted": 1, "angle_from_the_leaving_atom": 121}, {"atoms": "Ge6–O8", "group": "OH₂", "length_ang": 1.958, "bond_order": 0.45, "charge": -0.71, "hydrogen_bonds_accepted": 0, "angle_from_the_leaving_atom": 96}, {"atoms": "Ge6–F9", "group": "F", "length_ang": 1.823, "bond_order": 0.54, "charge": -0.62, "hydrogen_bonds_accepted": 0, "angle_from_the_leaving_atom": 93}, {"atoms": "Ge6–F10", "group": "F", "length_ang": 1.776, "bond_order": 0.6, "charge": -0.58, "hydrogen_bonds_accepted": 0, "angle_from_the_leaving_atom": 113}]}, {"point": "saddle 3", "what": "Between the two ends of its descents, Ge6–O12 forms.", "unstable_mode_per_cm": "84i", "that_mode_mostly_changes": ["Ge6–O12"], "free_energy_at_25_C_kJ_per_mol": {"ωB97M-V": 11.0, "PBE0-D3(BJ)": 23.7, "r²SCAN-D4": 7.3, "LC-ωPBE-D3(BJ)": 21.5, "ωB97M-V in C-PCM": 6.0}, "energy_without_thermal_terms_by_ωB97M-V_kJ_per_mol": -56.8, "centre": "Ge6", "centre's_charge": 1.8, "centre's_neighbours": [{"atoms": "Ge6–O5", "group": "O(Ge), which leaves", "length_ang": 1.8, "bond_order": 0.7, "charge": -0.93, "hydrogen_bonds_accepted": 0}, {"atoms": "Ge6–O7", "group": "OH", "length_ang": 1.795, "bond_order": 0.75, "charge": -0.87, "hydrogen_bonds_accepted": 0, "angle_from_the_leaving_atom": 152}, {"atoms": "Ge6–O8", "group": "OH₂", "length_ang": 1.955, "bond_order": 0.46, "charge": -0.7, "hydrogen_bonds_accepted": 0, "angle_from_the_leaving_atom": 86}, {"atoms": "Ge6–F9", "group": "F", "length_ang": 1.845, "bond_order": 0.5, "charge": -0.61, "hydrogen_bonds_accepted": 1, "angle_from_the_leaving_atom": 92}, {"atoms": "Ge6–F10", "group": "F", "length_ang": 1.782, "bond_order": 0.58, "charge": -0.6, "hydrogen_bonds_accepted": 0, "angle_from_the_leaving_atom": 103}, {"atoms": "Ge6–O12", "group": "OH₂", "length_ang": 2.718, "bond_order": 0.1, "charge": -0.73, "hydrogen_bonds_accepted": 1, "angle_from_the_leaving_atom": 75}]}, {"point": "intermediate 3", "what": "an adduct", "molecules": "Ge₂H₈O₇F₂ + 2 H₂O", "free_energy_at_25_C_kJ_per_mol": {"ωB97M-V": -3.8, "PBE0-D3(BJ)": 6.3, "r²SCAN-D4": -11.5, "LC-ωPBE-D3(BJ)": 4.5, "ωB97M-V in C-PCM": -5.5}, "energy_without_thermal_terms_by_ωB97M-V_kJ_per_mol": -79.7, "centre": "Ge6", "centre's_charge": 1.78, "centre's_neighbours": [{"atoms": "Ge6–O5", "group": "O(Ge), which leaves", "length_ang": 1.835, "bond_order": 0.62, "charge": -0.96, "hydrogen_bonds_accepted": 0}, {"atoms": "Ge6–O7", "group": "OH₂", "length_ang": 2.038, "bond_order": 0.38, "charge": -0.69, "hydrogen_bonds_accepted": 0, "angle_from_the_leaving_atom": 90}, {"atoms": "Ge6–O8", "group": "OH₂", "length_ang": 1.994, "bond_order": 0.42, "charge": -0.68, "hydrogen_bonds_accepted": 0, "angle_from_the_leaving_atom": 84}, {"atoms": "Ge6–F9", "group": "F", "length_ang": 1.828, "bond_order": 0.52, "charge": -0.63, "hydrogen_bonds_accepted": 0, "angle_from_the_leaving_atom": 167}, {"atoms": "Ge6–F10", "group": "F", "length_ang": 1.815, "bond_order": 0.54, "charge": -0.62, "hydrogen_bonds_accepted": 0, "angle_from_the_leaving_atom": 94}, {"atoms": "Ge6–O13", "group": "OH", "length_ang": 1.844, "bond_order": 0.64, "charge": -0.86, "hydrogen_bonds_accepted": 1, "angle_from_the_leaving_atom": 98}]}, {"point": "saddle 4", "what": "Between the two ends of its descents, H19 moves from O8 to O11.", "unstable_mode_per_cm": "536i", "that_mode_mostly_changes": ["O8–H19", "O11–H19"], "free_energy_at_25_C_kJ_per_mol": {"ωB97M-V": 6.9, "PBE0-D3(BJ)": 13.1, "r²SCAN-D4": -7.3, "LC-ωPBE-D3(BJ)": 13.0, "ωB97M-V in C-PCM": 9.0}, "energy_without_thermal_terms_by_ωB97M-V_kJ_per_mol": -64.6, "note": "By ωB97M-V, with the thermal terms, it lies under a neighbouring minimum, and so is no barrier from that side.", "centre": "Ge6", "centre's_charge": 1.78, "centre's_neighbours": [{"atoms": "Ge6–O5", "group": "O(Ge), which leaves", "length_ang": 1.833, "bond_order": 0.63, "charge": -0.95, "hydrogen_bonds_accepted": 0}, {"atoms": "Ge6–O7", "group": "OH", "length_ang": 1.856, "bond_order": 0.6, "charge": -0.83, "hydrogen_bonds_accepted": 2, "angle_from_the_leaving_atom": 98}, {"atoms": "Ge6–O8", "group": "OH", "length_ang": 1.913, "bond_order": 0.51, "charge": -0.76, "hydrogen_bonds_accepted": 1, "angle_from_the_leaving_atom": 96}, {"atoms": "Ge6–F9", "group": "F", "length_ang": 1.821, "bond_order": 0.53, "charge": -0.62, "hydrogen_bonds_accepted": 0, "angle_from_the_leaving_atom": 96}, {"atoms": "Ge6–F10", "group": "F", "length_ang": 1.824, "bond_order": 0.53, "charge": -0.62, "hydrogen_bonds_accepted": 0, "angle_from_the_leaving_atom": 92}, {"atoms": "Ge6–O12", "group": "OH₂", "length_ang": 2.14, "bond_order": 0.31, "charge": -0.67, "hydrogen_bonds_accepted": 0, "angle_from_the_leaving_atom": 176}], "other_changing_bonds": [{"atoms": "O8–H19", "length_ang": 1.223, "bond_order": 0.41}, {"atoms": "O11–H19", "length_ang": 1.194, "bond_order": 0.43}]}, {"point": "intermediate 4", "what": "an adduct", "molecules": "Ge₂H₇O₇F₂⁻ + H₃O⁺ + H₂O", "free_energy_at_25_C_kJ_per_mol": {"ωB97M-V": 15.5, "PBE0-D3(BJ)": 22.1, "r²SCAN-D4": 2.0, "LC-ωPBE-D3(BJ)": 22.4, "ωB97M-V in C-PCM": 19.4}, "energy_without_thermal_terms_by_ωB97M-V_kJ_per_mol": -63.6, "centre": "Ge6", "centre's_charge": 1.77, "centre's_neighbours": [{"atoms": "Ge6–O5", "group": "O(Ge), which leaves", "length_ang": 1.84, "bond_order": 0.62, "charge": -0.95, "hydrogen_bonds_accepted": 0}, {"atoms": "Ge6–O7", "group": "OH", "length_ang": 1.866, "bond_order": 0.59, "charge": -0.83, "hydrogen_bonds_accepted": 2, "angle_from_the_leaving_atom": 98}, {"atoms": "Ge6–O8", "group": "OH", "length_ang": 1.877, "bond_order": 0.57, "charge": -0.82, "hydrogen_bonds_accepted": 1, "angle_from_the_leaving_atom": 98}, {"atoms": "Ge6–F9", "group": "F", "length_ang": 1.828, "bond_order": 0.52, "charge": -0.63, "hydrogen_bonds_accepted": 0, "angle_from_the_leaving_atom": 96}, {"atoms": "Ge6–F10", "group": "F", "length_ang": 1.831, "bond_order": 0.52, "charge": -0.63, "hydrogen_bonds_accepted": 0, "angle_from_the_leaving_atom": 92}, {"atoms": "Ge6–O12", "group": "OH₂", "length_ang": 2.161, "bond_order": 0.3, "charge": -0.68, "hydrogen_bonds_accepted": 0, "angle_from_the_leaving_atom": 176}]}, {"point": "saddle 5", "what": "Between the two ends of its descents, H20 moves from O12 to O5.", "unstable_mode_per_cm": "499i", "that_mode_mostly_changes": ["O12–H20", "O5–H20"], "free_energy_at_25_C_kJ_per_mol": {"ωB97M-V": 13.5, "PBE0-D3(BJ)": 22.0, "r²SCAN-D4": -0.4, "LC-ωPBE-D3(BJ)": 20.1, "ωB97M-V in C-PCM": 11.7}, "energy_without_thermal_terms_by_ωB97M-V_kJ_per_mol": -53.3, "note": "By ωB97M-V, with the thermal terms, it lies under a neighbouring minimum, and so is no barrier from that side.", "centre": "Ge6", "centre's_charge": 1.77, "centre's_neighbours": [{"atoms": "Ge6–O5", "group": "OH(Ge), which leaves", "length_ang": 1.925, "bond_order": 0.49, "charge": -0.84, "hydrogen_bonds_accepted": 0}, {"atoms": "Ge6–O7", "group": "OH₂", "length_ang": 2.1, "bond_order": 0.33, "charge": -0.67, "hydrogen_bonds_accepted": 0, "angle_from_the_leaving_atom": 178}, {"atoms": "Ge6–O8", "group": "OH", "length_ang": 1.836, "bond_order": 0.65, "charge": -0.85, "hydrogen_bonds_accepted": 1, "angle_from_the_leaving_atom": 96}, {"atoms": "Ge6–F9", "group": "F", "length_ang": 1.82, "bond_order": 0.52, "charge": -0.63, "hydrogen_bonds_accepted": 0, "angle_from_the_leaving_atom": 93}, {"atoms": "Ge6–F10", "group": "F", "length_ang": 1.849, "bond_order": 0.48, "charge": -0.62, "hydrogen_bonds_accepted": 0, "angle_from_the_leaving_atom": 89}, {"atoms": "Ge6–O13", "group": "OH", "length_ang": 1.846, "bond_order": 0.64, "charge": -0.86, "hydrogen_bonds_accepted": 1, "angle_from_the_leaving_atom": 94}], "other_changing_bonds": [{"atoms": "O5–H20", "length_ang": 1.194, "bond_order": 0.42}, {"atoms": "O12–H20", "length_ang": 1.219, "bond_order": 0.41}]}, {"point": "intermediate 5", "what": "an adduct", "molecules": "Ge₂H₈O₇F₂ + 2 H₂O", "free_energy_at_25_C_kJ_per_mol": {"ωB97M-V": 14.7, "PBE0-D3(BJ)": 24.0, "r²SCAN-D4": 6.5, "LC-ωPBE-D3(BJ)": 22.0, "ωB97M-V in C-PCM": 17.5}, "energy_without_thermal_terms_by_ωB97M-V_kJ_per_mol": -58.7, "centre": "Ge6", "centre's_charge": 1.78, "centre's_neighbours": [{"atoms": "Ge6–O5", "group": "OH(Ge), which leaves", "length_ang": 2.059, "bond_order": 0.36, "charge": -0.79, "hydrogen_bonds_accepted": 0}, {"atoms": "Ge6–O7", "group": "OH", "length_ang": 1.835, "bond_order": 0.66, "charge": -0.86, "hydrogen_bonds_accepted": 1, "angle_from_the_leaving_atom": 84}, {"atoms": "Ge6–O8", "group": "OH", "length_ang": 1.843, "bond_order": 0.64, "charge": -0.85, "hydrogen_bonds_accepted": 1, "angle_from_the_leaving_atom": 88}, {"atoms": "Ge6–F9", "group": "F", "length_ang": 1.822, "bond_order": 0.53, "charge": -0.62, "hydrogen_bonds_accepted": 0, "angle_from_the_leaving_atom": 88}, {"atoms": "Ge6–F10", "group": "F", "length_ang": 1.821, "bond_order": 0.53, "charge": -0.63, "hydrogen_bonds_accepted": 0, "angle_from_the_leaving_atom": 177}, {"atoms": "Ge6–O12", "group": "OH₂", "length_ang": 2.006, "bond_order": 0.4, "charge": -0.69, "hydrogen_bonds_accepted": 0, "angle_from_the_leaving_atom": 88}]}, {"point": "saddle 6", "what": "Between the two ends of its descents, Ge6–O5 breaks.", "unstable_mode_per_cm": "37i", "that_mode_mostly_changes": ["O5–Ge6"], "free_energy_at_25_C_kJ_per_mol": {"ωB97M-V": 16.9, "PBE0-D3(BJ)": 25.0, "r²SCAN-D4": 9.3, "LC-ωPBE-D3(BJ)": 24.7, "ωB97M-V in C-PCM": 18.5}, "energy_without_thermal_terms_by_ωB97M-V_kJ_per_mol": -57.4, "centre": "Ge6", "centre's_charge": 1.81, "centre's_neighbours": [{"atoms": "Ge6–O5", "group": "OH(Ge), which leaves", "length_ang": 2.72, "bond_order": 0.09, "charge": -0.83, "hydrogen_bonds_accepted": 0}, {"atoms": "Ge6–O7", "group": "OH₂", "length_ang": 1.937, "bond_order": 0.47, "charge": -0.7, "hydrogen_bonds_accepted": 0, "angle_from_the_leaving_atom": 87}, {"atoms": "Ge6–O8", "group": "OH", "length_ang": 1.796, "bond_order": 0.74, "charge": -0.87, "hydrogen_bonds_accepted": 0, "angle_from_the_leaving_atom": 76}, {"atoms": "Ge6–F9", "group": "F", "length_ang": 1.785, "bond_order": 0.57, "charge": -0.6, "hydrogen_bonds_accepted": 0, "angle_from_the_leaving_atom": 180}, {"atoms": "Ge6–F10", "group": "F", "length_ang": 1.833, "bond_order": 0.53, "charge": -0.62, "hydrogen_bonds_accepted": 0, "angle_from_the_leaving_atom": 85}, {"atoms": "Ge6–O13", "group": "OH", "length_ang": 1.815, "bond_order": 0.69, "charge": -0.83, "hydrogen_bonds_accepted": 1, "angle_from_the_leaving_atom": 78}]}, {"point": "the products' complex", "molecules": "GeH₄O₃F₂ + GeH₄O₄ + 2 H₂O", "free_energy_at_25_C_kJ_per_mol": {"ωB97M-V": 0.8, "PBE0-D3(BJ)": 3.0, "r²SCAN-D4": -8.1, "LC-ωPBE-D3(BJ)": 5.0, "ωB97M-V in C-PCM": 7.5}, "energy_without_thermal_terms_by_ωB97M-V_kJ_per_mol": -75.1, "centre": "Ge6", "centre's_charge": 1.84, "centre's_neighbours": [{"atoms": "Ge6–O5", "group": "OH(Ge), which leaves", "length_ang": 3.778, "bond_order": 0, "charge": -0.88, "hydrogen_bonds_accepted": 0}, {"atoms": "Ge6–O7", "group": "OH₂", "length_ang": 1.941, "bond_order": 0.47, "charge": -0.71, "hydrogen_bonds_accepted": 0}, {"atoms": "Ge6–O8", "group": "OH", "length_ang": 1.792, "bond_order": 0.73, "charge": -0.84, "hydrogen_bonds_accepted": 1}, {"atoms": "Ge6–F9", "group": "F", "length_ang": 1.773, "bond_order": 0.61, "charge": -0.58, "hydrogen_bonds_accepted": 0}, {"atoms": "Ge6–F10", "group": "F", "length_ang": 1.83, "bond_order": 0.53, "charge": -0.62, "hydrogen_bonds_accepted": 0}, {"atoms": "Ge6–O13", "group": "OH", "length_ang": 1.792, "bond_order": 0.72, "charge": -0.83, "hydrogen_bonds_accepted": 1}]}], "barrier": {"at_25_C_kJ_per_mol": {"ωB97M-V": 20.6, "PBE0-D3(BJ)": 25.0, "LC-ωPBE-D3(BJ)": 24.7, "ωB97M-V in C-PCM": 24.9}, "range_over_the_methods_kJ_per_mol": 4.4, "that_range_as_percent_of_ωB97M-V's_barrier": 21, "by_ωB97M-V_it_runs": "from intermediate 3 to saddle 6", "its_parts_by_ωB97M-V_kJ_per_mol": {"energy_in_a_vacuum": 4.1, "the_continuum": 18.2, "zero_point_energy": -3.0, "thermal_enthalpy": -0.7, "minus_T_times_entropy": 2.0}, "the_same_rise_by_the_structures'_B3LYP-D4_kJ_per_mol": 21.0}, "rates": [{"celsius": 25, "barrier_by_ωB97M-V_kJ_per_mol": 20.6, "log10_of_the_rate_per_second_with_1_mol_per_L_of_etchant": {"ωB97M-V": 9.2, "PBE0-D3(BJ)": 8.4, "r²SCAN-D4": 8.9, "LC-ωPBE-D3(BJ)": 8.5, "ωB97M-V in C-PCM": 8.4}}, {"celsius": 80, "barrier_by_ωB97M-V_kJ_per_mol": 30.0, "log10_of_the_rate_per_second_with_1_mol_per_L_of_etchant": {"ωB97M-V": 8.4, "PBE0-D3(BJ)": 7.4, "r²SCAN-D4": 9.7, "LC-ωPBE-D3(BJ)": 7.5, "ωB97M-V in C-PCM": 8.0}}], "another_path": {"mechanism": "associative: the centre takes a new group, and the bond breaks afterwards", "points": ["the reactants' complex", "saddle 1", "intermediate 1", {"point": "saddle 7", "what": "Between the two ends of its descents, H24 moves from O13 to O5.", "unstable_mode_per_cm": "375i", "that_mode_mostly_changes": ["O5–H24", "O13–H24"], "free_energy_at_25_C_kJ_per_mol": {"ωB97M-V": 5.5, "PBE0-D3(BJ)": 8.0, "r²SCAN-D4": -6.7, "LC-ωPBE-D3(BJ)": 10.0, "ωB97M-V in C-PCM": 5.2}, "energy_without_thermal_terms_by_ωB97M-V_kJ_per_mol": -63.9, "centre": "Ge6", "centre's_charge": 1.83, "centre's_neighbours": [{"atoms": "Ge6–O5", "group": "O(Ge), which leaves", "length_ang": 1.905, "bond_order": 0.5, "charge": -0.87, "hydrogen_bonds_accepted": 1}, {"atoms": "Ge6–O7", "group": "OH", "length_ang": 1.799, "bond_order": 0.72, "charge": -0.84, "hydrogen_bonds_accepted": 1, "angle_from_the_leaving_atom": 90}, {"atoms": "Ge6–O8", "group": "OH", "length_ang": 1.793, "bond_order": 0.73, "charge": -0.86, "hydrogen_bonds_accepted": 0, "angle_from_the_leaving_atom": 88}, {"atoms": "Ge6–F9", "group": "F", "length_ang": 1.838, "bond_order": 0.52, "charge": -0.63, "hydrogen_bonds_accepted": 0, "angle_from_the_leaving_atom": 178}, {"atoms": "Ge6–F10", "group": "F", "length_ang": 1.78, "bond_order": 0.59, "charge": -0.59, "hydrogen_bonds_accepted": 0, "angle_from_the_leaving_atom": 89}], "other_changing_bonds": [{"atoms": "O5–H24", "length_ang": 1.257, "bond_order": 0.37}, {"atoms": "O13–H24", "length_ang": 1.163, "bond_order": 0.46}]}, {"point": "intermediate 6", "what": "an adduct", "molecules": "Ge₂H₆O₆F₂ + 3 H₂O", "free_energy_at_25_C_kJ_per_mol": {"ωB97M-V": 0.5, "PBE0-D3(BJ)": 6.3, "r²SCAN-D4": -6.0, "LC-ωPBE-D3(BJ)": 7.5, "ωB97M-V in C-PCM": -4.0}, "energy_without_thermal_terms_by_ωB97M-V_kJ_per_mol": -72.4, "centre": "Ge6", "centre's_charge": 1.84, "centre's_neighbours": [{"atoms": "Ge6–O5", "group": "OH(Ge), which leaves", "length_ang": 1.959, "bond_order": 0.43, "charge": -0.8, "hydrogen_bonds_accepted": 0}, {"atoms": "Ge6–O7", "group": "OH", "length_ang": 1.791, "bond_order": 0.73, "charge": -0.83, "hydrogen_bonds_accepted": 1, "angle_from_the_leaving_atom": 88}, {"atoms": "Ge6–O8", "group": "OH", "length_ang": 1.784, "bond_order": 0.75, "charge": -0.85, "hydrogen_bonds_accepted": 0, "angle_from_the_leaving_atom": 85}, {"atoms": "Ge6–F9", "group": "F", "length_ang": 1.823, "bond_order": 0.54, "charge": -0.62, "hydrogen_bonds_accepted": 0, "angle_from_the_leaving_atom": 178}, {"atoms": "Ge6–F10", "group": "F", "length_ang": 1.772, "bond_order": 0.6, "charge": -0.58, "hydrogen_bonds_accepted": 0, "angle_from_the_leaving_atom": 87}]}, {"point": "saddle 8", "what": "Between the two ends of its descents, Ge6–O5 breaks.", "unstable_mode_per_cm": "34i", "that_mode_mostly_changes": ["O5–Ge6"], "free_energy_at_25_C_kJ_per_mol": {"ωB97M-V": 23.4, "PBE0-D3(BJ)": 25.9, "r²SCAN-D4": 17.5, "LC-ωPBE-D3(BJ)": 32.9, "ωB97M-V in C-PCM": 24.6}, "energy_without_thermal_terms_by_ωB97M-V_kJ_per_mol": -54.7, "centre": "Ge6", "centre's_charge": 1.87, "centre's_neighbours": [{"atoms": "Ge6–O5", "group": "OH(Ge), which leaves", "length_ang": 2.627, "bond_order": 0.12, "charge": -0.84, "hydrogen_bonds_accepted": 0}, {"atoms": "Ge6–O7", "group": "OH", "length_ang": 1.755, "bond_order": 0.81, "charge": -0.84, "hydrogen_bonds_accepted": 1, "angle_from_the_leaving_atom": 82}, {"atoms": "Ge6–O8", "group": "OH", "length_ang": 1.749, "bond_order": 0.84, "charge": -0.86, "hydrogen_bonds_accepted": 0, "angle_from_the_leaving_atom": 84}, {"atoms": "Ge6–F9", "group": "F", "length_ang": 1.77, "bond_order": 0.61, "charge": -0.59, "hydrogen_bonds_accepted": 0, "angle_from_the_leaving_atom": 173}, {"atoms": "Ge6–F10", "group": "F", "length_ang": 1.753, "bond_order": 0.64, "charge": -0.56, "hydrogen_bonds_accepted": 0, "angle_from_the_leaving_atom": 76}]}, "the products' complex"], "barrier_at_25_C_kJ_per_mol": {"ωB97M-V": 24.9, "PBE0-D3(BJ)": 25.9, "r²SCAN-D4": 30.3, "LC-ωPBE-D3(BJ)": 32.9, "ωB97M-V in C-PCM": 28.6}}, "net_reaction": {"about": "That bond's reaction with the neutral reagent, between separate molecules in the continuum with no explicit water, each at 1 mol/L but for water, which is pure. Against eight measured equilibria, ωB97M-V's net reactions are 28 kJ/mol (109%) too favourable for the four in which HF replaces a borate's OH, and 6 (47%) off on average for the rest. Against the NBS tables (Wagman et al., J. Phys. Chem. Ref. Data 11, Suppl. 2, 1982), ωB97M-V in SMD hydrates a lone HF 14 kJ/mol (43%) too weakly, and a water 4 kJ/mol (16%) too strongly, which by itself makes the side with HF too high.", "smiles": "F + [OH][Ge]([OH])([OH])[O][Ge]([OH])([OH])[F] >> [OH][Ge]([OH])([F])[F] + [OH][Ge]([OH])([OH])[OH]", "free_energy_at_25_C_kJ_per_mol": {"ωB97M-V": -21.6, "PBE0-D3(BJ)": -20.6, "r²SCAN-D4": -24.5, "LC-ωPBE-D3(BJ)": -21.1, "CCSD(T)": -17.6, "ωB97M-V in C-PCM": -14.5}, "energy_without_thermal_terms_by_ωB97M-V_kJ_per_mol": -10.3}, "other_saddles_or_held_points": {"about": "These are the structures' own B3LYP-D4 energies, with no thermal terms, above the reactants' complex. None is on the paths above.", "list": [{"between": ["the reactants' complex", "intermediate 2"], "is_a_saddle": true, "energy_kJ_per_mol": 21.2, "changing_bonds_ang": ["Ge–F 2.40"]}, {"between": ["intermediate 5", "intermediate 3"], "is_a_saddle": true, "energy_kJ_per_mol": 26.7, "changing_bonds_ang": ["O–H 1.23", "O–H 1.75", "O–H 1.19"]}]}, "starts_in_the_search": 10343, "series": ["Ge–OGe(OH)₃, with OH or F on the centre, in which what changes is the number of F groups on the centre", "M(OH)₂F–OM(OH)₃, in which what changes is the element M", "Ge(OH)₂F–OGe(OH)₃ with each etchant"], "structures_ang": {"the separate cluster": ["O -2.410 1.305 -0.679", "Ge -1.306 -0.068 -0.592", "O -0.067 -0.122 -1.870", "O -2.425 -1.432 -0.581", "O -0.328 -0.014 0.893", "Ge 1.420 -0.053 1.120", "O 2.001 1.114 2.296", "O 2.321 0.179 -0.370", "F 1.769 -1.657 1.758", "H -1.946 2.159 -0.701", "H -0.418 -0.167 -2.775", "H -1.972 -2.291 -0.551", "H 1.644 0.965 3.189", "H 1.718 0.082 -1.139"], "the reactants' complex": ["O 2.138 -0.659 2.785", "Ge 1.380 -0.068 1.301", "O 1.250 -1.420 0.172", "O 2.280 1.258 0.525", "O -0.194 0.641 1.698", "Ge -1.698 0.876 0.812", "O -1.653 2.164 -0.375", "O -2.392 -0.643 0.243", "F -2.805 1.419 2.059", "F -1.935 -0.971 -2.346", "O 0.392 -0.522 -2.276", "O 0.746 2.089 -1.608", "O -0.857 -2.892 0.836", "H 2.225 0.030 3.466", "H 0.517 -2.051 0.446", "H 3.208 1.039 0.335", "H -0.780 2.203 -0.854", "H -2.309 -0.747 -0.742", "H -0.881 -0.766 -2.329", "H 0.523 0.455 -2.169", "H 0.739 -0.909 -1.432", "H 1.080 2.808 -2.165", "H 1.412 1.948 -0.894", "H -1.498 -2.152 0.736", "H -0.885 -3.130 1.776"], "saddle 1": ["O -0.067 -1.735 -1.948", "Ge -1.103 -0.414 -1.404", "O -2.339 -0.061 -2.616", "O -1.861 -0.745 0.170", "O -0.243 1.139 -1.310", "Ge 1.373 1.592 -0.789", "O 1.670 3.327 -0.854", "O 2.119 0.602 0.484", "F 2.398 1.073 -2.134", "F 0.214 2.395 1.265", "O -0.525 -2.620 1.494", "O 1.747 -2.096 0.057", "O -1.844 1.363 1.760", "H 0.640 -1.943 -1.283", "H -2.988 -0.777 -2.713", "H -1.919 0.559 1.161", "H 1.184 3.779 -0.143", "H 1.735 0.831 1.349", "H -0.759 1.933 1.489", "H -0.408 -2.396 2.430", "H 0.368 -2.514 1.087", "H 2.566 -2.609 -0.017", "H 2.012 -1.165 0.244", "H -1.381 -1.462 0.687", "H -2.588 1.945 1.533"], "intermediate 1": ["O -2.721 0.825 2.526", "Ge -1.684 0.696 1.098", "O -2.712 -0.109 -0.089", "O -1.168 2.312 0.489", "O -0.114 -0.021 1.419", "Ge 0.597 -1.629 1.067", "O 1.169 -2.634 2.434", "O 0.776 -2.107 -0.668", "F 2.301 -0.799 0.984", "F -1.017 -2.490 1.111", "O 2.569 1.241 -0.711", "O -0.864 -0.520 -2.124", "O 0.274 1.750 -1.649", "H -2.265 1.231 3.282", "H -2.193 -0.309 -0.905", "H -1.913 2.919 0.342", "H 2.084 -2.400 2.657", "H 1.664 -1.876 -0.987", "H 2.507 0.479 -0.085", "H 3.204 0.970 -1.393", "H 1.227 1.531 -1.286", "H -0.274 -1.195 -1.694", "H -1.022 -0.816 -3.033", "H -0.265 2.089 -0.867", "H -0.161 0.863 -1.917"], "saddle 2": ["O 2.771 1.736 -1.520", "Ge 1.402 0.614 -1.565", "O -0.147 1.490 -1.738", "O 1.812 -0.411 -2.949", "O 1.302 -0.242 -0.014", "Ge 0.224 -1.661 0.292", "O 0.723 -3.367 0.126", "O -1.467 -1.153 0.785", "F -0.309 -1.636 -1.502", "F 0.711 -1.705 2.043", "O -1.509 0.465 2.581", "O 0.759 1.618 2.023", "O -2.572 0.304 -1.104", "H 2.655 2.434 -0.854", "H -0.162 2.068 -2.519", "H 1.197 -1.165 -2.984", "H 0.569 -3.667 -0.784", "H -1.951 -0.675 0.036", "H -1.503 -0.374 1.733", "H -1.486 0.040 3.456", "H -0.626 0.956 2.465", "H 1.418 1.590 2.734", "H 1.080 0.980 1.345", "H -3.140 0.984 -0.710", "H -1.751 0.778 -1.377"], "intermediate 2": ["O -0.141 1.095 -1.748", "Ge -1.021 -0.408 -1.458", "O -0.035 -1.788 -2.001", "O -2.543 -0.297 -2.362", "O -1.391 -0.730 0.232", "Ge -0.671 -0.360 1.813", "O -0.206 1.317 2.250", "O 1.191 -0.596 1.253", "F -2.297 -0.190 2.618", "F -0.382 -1.815 2.790", "O 2.276 1.063 -0.419", "O -0.769 2.973 0.024", "O 1.638 -2.778 -0.079", "H -0.443 1.841 -1.149", "H 0.216 -1.749 -2.939", "H -3.091 -1.094 -2.275", "H -0.888 1.703 2.825", "H 1.604 0.118 0.659", "H 1.053 -2.556 -0.842", "H 2.423 1.960 -0.079", "H 1.506 1.140 -1.029", "H -0.167 3.731 -0.032", "H -0.496 2.484 0.831", "H 1.379 -1.485 0.799", "H 1.256 -3.576 0.318"], "saddle 3": ["O -2.739 -2.125 2.041", "Ge -1.735 -1.980 0.592", "O -2.675 -2.545 -0.804", "O -0.280 -2.963 0.907", "O -1.146 -0.325 0.439", "Ge -0.312 0.438 -0.962", "O 1.170 0.862 -1.879", "O 0.119 1.888 0.277", "F -0.614 -1.044 -2.019", "F -1.597 1.414 -1.718", "O 1.358 3.949 -0.759", "O 1.602 -1.074 0.237", "O 1.646 0.887 2.126", "H -3.592 -1.666 1.958", "H -2.234 -2.235 -1.618", "H -0.378 -3.901 0.675", "H 1.316 0.210 -2.583", "H 0.678 1.577 1.067", "H 1.758 0.062 1.594", "H 0.791 4.736 -0.799", "H 1.599 3.770 -1.683", "H 2.349 -1.312 -0.334", "H 1.140 -1.913 0.454", "H 0.595 2.675 -0.141", "H 1.179 0.615 2.931"], "intermediate 3": ["O -2.636 -0.775 -2.394", "Ge -1.368 0.191 -1.606", "O -0.408 0.877 -2.925", "O -2.133 1.454 -0.590", "O -0.406 -0.736 -0.477", "Ge 1.404 -1.026 -0.395", "O 1.636 0.719 0.632", "O 0.992 -1.835 1.380", "F 3.139 -1.344 0.085", "F 1.310 -2.671 -1.157", "O -0.713 -0.617 2.867", "O -0.565 1.789 1.574", "O 1.878 -0.103 -1.919", "H -3.347 -1.026 -1.780", "H 0.534 0.612 -2.744", "H -2.665 2.097 -1.087", "H 2.114 1.376 0.099", "H -0.772 0.291 2.483", "H 1.793 -1.962 1.916", "H -1.602 -0.996 2.777", "H 0.296 -1.357 1.967", "H 0.797 1.169 0.971", "H -0.531 2.667 1.982", "H 2.462 -0.634 -2.483", "H -1.211 1.838 0.825"], "saddle 4": ["O -1.614 -1.912 0.613", "Ge 0.142 -2.185 0.623", "O 0.487 -3.925 0.585", "O 0.895 -1.613 2.147", "O 0.948 -1.308 -0.655", "Ge 0.457 0.220 -1.540", "O -1.185 0.488 -0.716", "O 1.244 1.442 -0.295", "F -0.323 -0.608 -2.962", "F 2.030 0.273 -2.461", "O 0.845 1.079 2.060", "O -0.004 1.984 -2.661", "O -1.704 1.616 1.704", "H -1.747 -1.042 0.165", "H 0.063 -4.373 -0.166", "H 0.514 -2.020 2.943", "H -1.877 0.639 -1.377", "H 2.194 1.541 -0.468", "H 1.079 1.246 0.901", "H -2.328 1.032 2.160", "H -1.602 1.231 0.796", "H 0.443 2.014 -3.524", "H 0.276 2.788 -2.190", "H 0.904 0.096 2.208", "H -0.135 1.298 2.110"], "intermediate 4": ["O -1.618 -1.912 0.582", "Ge 0.138 -2.174 0.613", "O 0.496 -3.911 0.600", "O 0.864 -1.587 2.150", "O 0.957 -1.297 -0.654", "Ge 0.480 0.254 -1.522", "O -1.178 0.503 -0.702", "O 1.251 1.465 -0.313", "F -0.325 -0.567 -2.942", "F 2.042 0.269 -2.476", "O 0.817 1.048 2.101", "O -0.006 2.015 -2.676", "O -1.658 1.577 1.721", "H -1.747 -1.038 0.141", "H 0.080 -4.372 -0.148", "H 0.479 -1.998 2.943", "H -1.867 0.649 -1.369", "H 2.195 1.569 -0.513", "H 1.073 1.223 1.083", "H -2.283 0.994 2.179", "H -1.581 1.211 0.799", "H 0.260 1.953 -3.609", "H 0.440 2.805 -2.325", "H 0.875 0.050 2.224", "H -0.184 1.271 2.113"], "saddle 5": ["O 2.514 1.447 1.475", "Ge 1.619 -0.042 1.810", "O 2.685 -1.395 2.193", "O 0.572 0.049 3.237", "O 0.637 -0.387 0.346", "Ge -0.466 0.963 -0.470", "O -1.649 2.477 -1.320", "O -2.015 -0.022 -0.442", "F -0.135 0.338 -2.147", "F -0.827 1.646 1.210", "O -1.934 -2.546 -1.341", "O 0.520 -2.639 -0.509", "O 0.904 2.193 -0.587", "H 2.069 1.886 0.701", "H 3.448 -1.450 1.595", "H -0.186 0.628 3.037", "H -2.590 2.435 -1.075", "H -2.041 -1.596 -1.058", "H -2.428 0.033 0.433", "H 0.602 -1.503 -0.076", "H -0.412 -2.701 -0.911", "H -1.344 3.377 -1.113", "H 1.151 -2.745 -1.241", "H 1.354 2.096 -1.441", "H -2.046 -2.544 -2.304"], "intermediate 5": ["O 1.353 -2.476 0.199", "Ge 1.098 -1.105 1.259", "O 2.582 -0.812 2.172", "O -0.315 -1.230 2.330", "O 0.684 0.298 0.208", "Ge 0.127 0.409 -1.771", "O -0.977 1.757 -1.195", "O 1.093 -1.131 -2.074", "F 1.569 1.486 -2.054", "F -0.451 0.541 -3.492", "O -2.580 -0.585 0.902", "O -1.366 -0.864 -1.354", "O -0.032 2.579 1.169", "H 1.291 -2.138 -0.740", "H 2.444 -0.225 2.935", "H -0.242 -1.925 3.006", "H -1.291 2.262 -1.961", "H 1.972 -0.902 -2.414", "H 0.503 1.170 0.703", "H -2.802 0.344 1.070", "H -1.864 -0.802 1.543", "H -1.104 -1.800 -1.393", "H -1.857 -0.723 -0.467", "H 0.656 3.261 1.124", "H -0.494 2.610 0.296"], "saddle 6": ["O -3.235 -1.101 -1.556", "Ge -1.830 -0.349 -0.782", "O -0.776 0.166 -2.099", "O -2.326 0.964 0.318", "O -0.842 -1.451 0.205", "Ge 1.844 -1.079 0.420", "O 1.462 0.810 0.611", "O 1.281 -1.238 2.118", "F 3.606 -0.829 0.556", "F 1.954 -2.897 0.216", "O 0.803 2.379 -1.370", "O -0.424 1.616 2.182", "O 1.567 -0.875 -1.362", "H -3.944 -1.309 -0.924", "H 0.128 -0.231 -1.936", "H -2.951 1.598 -0.073", "H 1.292 1.377 -0.209", "H 0.130 1.804 -1.794", "H 1.248 -2.177 2.361", "H -1.154 -1.540 1.121", "H 1.477 2.528 -2.052", "H 0.753 1.074 1.294", "H -1.197 1.439 1.595", "H 1.693 -1.731 -1.803", "H -0.559 1.054 2.961"], "the products' complex": ["O -3.529 -0.794 -1.510", "Ge -2.010 -0.392 -0.688", "O -0.777 0.001 -1.902", "O -2.394 1.026 0.328", "O -1.577 -1.703 0.407", "Ge 2.113 -0.898 0.465", "O 1.408 0.889 0.739", "O 0.896 -1.492 1.639", "F 3.670 -0.303 1.069", "F 2.845 -2.561 0.242", "O 0.544 2.370 -1.225", "O -0.560 1.354 2.338", "O 1.765 -0.719 -1.284", "H -3.416 -1.462 -2.206", "H 0.123 -0.361 -1.683", "H -2.533 1.840 -0.185", "H 1.158 1.453 -0.067", "H 1.198 2.613 -1.899", "H 1.078 -2.418 1.871", "H -0.709 -1.575 0.862", "H -0.030 1.696 -1.651", "H 0.661 1.012 1.425", "H -0.708 0.659 2.998", "H 2.084 -1.495 -1.776", "H -1.301 1.261 1.692"], "saddle 7": ["O 1.655 -2.656 -1.196", "Ge 1.343 -1.043 -0.549", "O 2.590 -0.783 0.680", "O 1.406 0.152 -1.854", "O -0.246 -0.962 0.287", "Ge -1.936 -1.024 -0.590", "O -2.038 0.769 -0.494", "O -1.146 -1.972 -1.891", "F -3.579 -1.133 -1.408", "F -2.590 -1.887 0.823", "O 0.228 2.285 -0.601", "O 1.657 1.718 1.645", "O -0.184 0.087 2.464", "H 0.872 -2.946 -1.699", "H 2.473 0.101 1.093", "H 1.042 1.015 -1.533", "H -2.861 1.095 -0.893", "H -1.755 -2.148 -2.626", "H -0.652 1.834 -0.547", "H 0.065 3.158 -0.987", "H 1.188 2.083 0.852", "H 2.019 2.473 2.134", "H 0.544 0.778 2.319", "H -0.238 -0.455 1.437", "H 0.143 -0.538 3.134"], "intermediate 6": ["O 1.664 -2.661 -1.154", "Ge 1.372 -1.038 -0.540", "O 2.571 -0.756 0.719", "O 1.392 0.151 -1.841", "O -0.257 -0.972 0.282", "Ge -1.994 -1.028 -0.622", "O -2.073 0.752 -0.445", "O -1.123 -1.923 -1.897", "F -3.611 -1.135 -1.456", "F -2.600 -1.945 0.768", "O 0.208 2.267 -0.606", "O 1.732 1.729 1.613", "O -0.222 0.114 2.563", "H 0.901 -2.944 -1.690", "H 2.442 0.146 1.106", "H 1.020 1.011 -1.516", "H -2.896 1.106 -0.820", "H -1.688 -2.100 -2.666", "H -0.671 1.821 -0.530", "H 0.042 3.132 -1.010", "H 1.230 2.079 0.836", "H 2.206 2.479 2.002", "H 0.509 0.767 2.422", "H -0.256 -0.552 1.238", "H 0.102 -0.499 3.242"], "saddle 8": ["O 1.105 -0.278 -1.875", "Ge 1.464 -1.254 -0.423", "O 2.093 -2.816 -0.956", "O 2.591 -0.490 0.697", "O -0.116 -1.626 0.319", "Ge -2.350 -0.883 -0.846", "O -2.097 0.564 0.113", "O -1.454 -1.189 -2.316", "F -3.950 -0.564 -1.531", "F -2.789 -2.312 0.069", "O 0.072 2.054 -0.886", "O 1.381 1.808 1.495", "O -0.619 0.152 2.311", "H 0.824 0.639 -1.618", "H 2.928 -2.740 -1.448", "H 2.243 0.379 1.028", "H -1.631 0.415 0.982", "H -0.515 -0.874 -2.271", "H -0.799 1.680 -0.621", "H -0.119 2.847 -1.410", "H 0.965 2.103 0.648", "H 1.816 2.583 1.880", "H -0.939 0.174 3.225", "H -0.212 -1.191 1.200", "H 0.106 0.819 2.234"]}, "run_times": ["search by a learned potential (OrbMol-v2) plus a model of solvation (25 atoms): 673 s on 32 vCPUs (AMD EPYC).", "convergence of saddles, with the descents to their ends, by B3LYP-D4 in C-PCM water, in PySCF, 10 runs (25 atoms): 305 to 1,113 s each on 16 vCPUs (AMD EPYC).", "relaxation of the lowest candidates by B3LYP-D4 in C-PCM water, in PySCF, 9 runs (25 atoms): 81 to 807 s each on 16 vCPUs (AMD EPYC, Intel Xeon).", "vibrations by B3LYP-D4 in C-PCM water, in PySCF, 16 runs (25 atoms): 431 to 729 s each on 32 vCPUs (AMD EPYC, Intel Xeon).", "search by a learned potential (OrbMol-v2) plus a model of solvation, 2 runs (11 to 14 atoms): 119 to 238 s each on 16 vCPUs (AMD EPYC).", "relaxation of the lowest candidates by B3LYP-D4 in C-PCM water, in PySCF (14 atoms): 239 s on 8 vCPUs (AMD EPYC).", "vibrations by B3LYP-D4 in C-PCM water, in PySCF (14 atoms): 208 s on 16 vCPUs (AMD EPYC).", "relaxation of the lowest candidates by B3LYP-D4 in C-PCM water, in PySCF, 4 runs (2 to 11 atoms): 12 to 117 s each on 4 vCPUs (AMD EPYC, Intel Xeon).", "vibrations by B3LYP-D4 in C-PCM water, in PySCF, 4 runs (2 to 11 atoms): 7 to 126 s each on 4 vCPUs (AMD EPYC).", "search by a learned potential (OrbMol-v2) plus a model of solvation, 3 runs (2 to 9 atoms): 11 to 198 s each on 4 vCPUs (AMD EPYC, Intel Xeon).", "def2-TZVPD single points in PySCF, in four functionals in SMD water, and in ωB97M-V also in C-PCM and a vacuum, 16 runs (25 atoms): 564 to 862 s each on 8 vCPUs (AMD EPYC, Intel Xeon).", "def2-TZVPD single points in PySCF, in four functionals in SMD water, and in ωB97M-V also in C-PCM and a vacuum, 5 runs (2 to 14 atoms): 11 to 388 s each on 4 vCPUs (AMD EPYC)."]}